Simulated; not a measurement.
{"formula": "Sc4BiSb2", "space_group": "I-42d", "property": "orbital make-up of the electronic states", "method": {"name": "r²SCAN, with Löwdin's projections of the states", "program": "our DFT code", "known_error": "In our tests on 61 crystals, our DFT code and VASP agreed within 0.05 eV on a centre and 1 point on a share nine times in ten, but another choice of orbitals often changes a share by 10 to 60% of itself, and typically moves a centre by 0.1 eV, or by 0.3 for an early metal's d and 0.7 for a metal's p."}, "notes": ["Our DFT code projects the states on free atoms' orbitals, made orthogonal by Löwdin's method, and our own script averages over energy, so counts and shares are approximate.", "A shell's centre is the mean energy of the middle 80% of its filled states, over all its element's atoms, and its marks are the means around their 10% and 90% points. Its count includes its share of the bonds, so a formally empty shell has one too.", "Energies are from the Fermi level, and states are counted down to −17 eV. A shell may have gaps between its marks, so its centre is a mean and needn't be a level. Weight in a distant band can pull a mark far out, and the centre too.", "Densities of states are of both spins, and are converged to about 5%, except beside narrow peaks and in dips. Those at the Fermi level are averaged over about 0.1 eV, so beside a steep edge they take in its tail.", "The rest of the states lies in shells that aren't named, such as most elements' outer s, or in no orbital, as between the atoms. Most metals' empty p shells aren't projected on, so their neighbours' counts and shares take in part of that weight.", "The d shell of Sc is wide enough to take in part of the neighbours' states, so its weight in the filled states and at the Fermi level can be too high.", "These states are calculated without spin–orbit coupling, which would split Bi 6p and Sb 5p.", "The remaining notes are on the crystal's structure and ground state.", "r²SCAN can give a metal moments that are too large, or that the real one lacks, and can choose the wrong order."], "structure": {"cell": {"a": 8.782, "c": 8.779}, "sites": [["Sc", "16e", 0.0799, 0.1694, 0.3014], ["Bi", "4a", 0, 0, 0], ["Sb", "8d", 0.373, 0.25, 0.125]], "relaxed_in": "r²SCAN", "starting_structure": "a calculated one from the Alexandria database"}, "values": {"filled_shells": {"Sc 3d": {"electrons_per_atom": 1.9, "centre_eV": -2.05, "lower_mark_eV": -5.9, "upper_mark_eV": -0.3}, "Bi 6s": {"electrons_per_atom": 1.7, "centre_eV": -11.66, "lower_mark_eV": -12.0, "upper_mark_eV": -9.8}, "Bi 6p": {"electrons_per_atom": 4.0, "centre_eV": -3.13, "lower_mark_eV": -4.9, "upper_mark_eV": -1.7}, "Sb 5s": {"electrons_per_atom": 1.6, "centre_eV": -10.07, "lower_mark_eV": -10.5, "upper_mark_eV": -8.5}, "Sb 5p": {"electrons_per_atom": 4.0, "centre_eV": -3.29, "lower_mark_eV": -4.9, "upper_mark_eV": -1.9}}, "states_at_the_fermi_level_per_eV_per_atom": 0.34, "mean_states_per_eV_per_atom_in_ranges_from_the_fermi_level": {"−1.5 to 0 eV": 0.34, "−0.3 to 0 eV": 0.4, "0 to 0.3 eV": 0.78, "0 to 1.5 eV": 0.94}, "shares_at_the_fermi_level_percent": {"Sc 3d": 81, "Sb 5p": 6, "Bi 6p": 4, "the rest": 8}, "states_at_the_fermi_level_per_eV_per_atom_of_its_element": {"Sc 3d": 0.48, "Bi 6s": 0.003, "Bi 6p": 0.084, "Sb 5s": 0.005, "Sb 5p": 0.075}}, "ground_state": {"method": "r²SCAN", "program": "our DFT code", "energy_above_hull_meV_per_atom": 32, "magnetic_order": "ferromagnetic"}, "notes_on_the_results": {"notes": ["Within 1.5 eV of the Fermi level the density of states, per eV and atom and averaged over about 0.1 eV, is highest (1.36) at +1.35 eV. Within 1.5 eV of the Fermi level it is lowest (0.059) at −1.00 eV."]}, "run_times": {"this_property": ["Our DFT code, r²SCAN single point with density of states (14 atoms, 6×6×6 k-mesh, 11×11×11 k-mesh for the density of states, spin-polarised): 2.3 min on 16 vCPUs (AMD EPYC)."]}}